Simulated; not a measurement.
{"material": "Ga0.75Sc0.25N with Al on 25% of the cation sites, stress-free", "series": ["Ga0.75Sc0.25N with n Al on cation sites, in a cell of 48 formula units, stress-free: the number n changes"], "method": "Plane-wave PAW DFT in our DFT code, with static nuclei, in a neutral periodic cell of 48 formula units, Ga24Sc12Al12N48. Structures were searched with the learned potential PET-MAD, which also proposed the steps, and relaxed on r²SCAN+rVV10's forces at the k-point (¼, ¼, ¼). Values in r²SCAN, PBEsol and LDA are each relaxed again in that functional, on its own lattice, and HSE06's are single points on the r²SCAN+rVV10 structures. Energies, gaps and charges are taken on four k-points that include Γ, after a search for lower electronic states, which also tries spin in the main method, and in the others if the gap is narrow. A gap is between the last filled and the first empty level there, a defect's included. The smooth cutoff is centred at 570 eV, or 510 eV in HSE06. The cell's size and c/a are free, and it keeps its hexagonal or cubic shape. The cations are in one fixed quasi-random arrangement. Coordinations are Hoppe's effective ones, with their weighted bond lengths. The layered structure is the wurtzite's own cell, relaxed with each column's mean buckling held at zero, so it needn't be a minimum. Rock salt and zinc blende have a quasi-random arrangement of their own. Two cells' levels are lined up by the mean electrostatic potential at their N atoms. There is no vibrational, surface or interface energy.", "known_errors": ["The checks against measurements give mean differences, for r²SCAN+rVV10 unless another method is named. Our marks were set beforehand. A value's is in brackets, and changes between compositions or stresses have to be within 50% of their size, with 80% going the right way.", "The lattice constant a, against AlScN and GaScN films: 0.8% off on 13 values (mark 1%); the changes are 31% off; 9 of 9 go the right way. This met our marks.", "The ratio c/a, against AlScN, AlBN, GaScN and ZnMgO films: 0.9% off on 20 values (mark 1.5%); the changes are 33% off; 12 of 12 go the right way. This met our marks.", "The HSE06 gap, against AlScN, AlBN, AlYN and ZnMgO films: 12% off on 13 values (mark 10%); the changes are 39% off; 7 of 8 go the right way. This missed our marks.", "The dopant's share past which rock salt is lower than wurtzite, against where it first appears in films: 33% off on 4 values (mark 25%). This missed our marks. It's 49% against 35 to 40% in AlScN, 37% against 58% in ZnMgO, and 19% against 30% in AlCrN.", "Other dopants weren't checked, nor the effects of vacancies or strain.", "VASP's r²SCAN+rVV10 differs by 1% on 7 energies (of 339 meV per formula unit on average).", "In undoped crystals, on 33 energies (of 350 meV per formula unit on average), the differences from the RPA are 3% for r²SCAN+rVV10, 5% for r²SCAN, 9% for PBEsol, 6% for LDA and 4% for HSE06.", "A doped cell's stress-free phases are searched twice, the second time harder. So a lower form may remain.", "Another quasi-random arrangement of the dopants changed 36 energies between phases by 5% on average, and 27 meV per formula unit at most."], "energy_over_the_wurtzite_phase_meV_per_formula_unit": {"layered hexagonal (held flat)": {"r²SCAN+rVV10": 222.9, "r²SCAN": 234.1, "PBEsol": 196.9, "LDA": 196.8, "HSE06": 228.3, "methods_agree_on_the_sign": "yes"}, "rock salt": {"r²SCAN+rVV10": 381.9, "r²SCAN": 434.3, "PBEsol": 335.0, "LDA": 326.0, "HSE06": 424.1, "methods_agree_on_the_sign": "yes"}, "zinc blende": {"r²SCAN+rVV10": 59.1, "r²SCAN": 58.6, "PBEsol": 53.9, "LDA": 54.7, "HSE06": 63.5, "methods_agree_on_the_sign": "yes"}}, "lowest_of_these": {"r²SCAN+rVV10": "wurtzite", "r²SCAN": "wurtzite", "PBEsol": "wurtzite", "LDA": "wurtzite", "HSE06": "wurtzite"}, "changes": {"from": "GaN with Sc on 25% of the cation sites, stress-free", "the layered hexagonal (held flat) phase's energy over the wurtzite phase's, in meV per formula unit": {"r²SCAN+rVV10": -45.3, "r²SCAN": -44.7, "PBEsol": -51.4, "LDA": -55.3, "HSE06": -47.8, "methods_agree_on_the_sign": "yes"}, "the rock salt phase's energy over the wurtzite phase's, in meV per formula unit": {"r²SCAN+rVV10": -90.5, "r²SCAN": -94.5, "PBEsol": -111.8, "LDA": -117.6, "HSE06": -112.7, "methods_agree_on_the_sign": "yes"}, "the zinc blende phase's energy over the wurtzite phase's, in meV per formula unit": {"r²SCAN+rVV10": 7.2, "r²SCAN": 7.0, "PBEsol": 7.1, "LDA": 7.6, "HSE06": 6.9, "methods_agree_on_the_sign": "yes"}, "the wurtzite phase's gap, in eV": {"r²SCAN+rVV10": 0.49, "r²SCAN": 0.51, "PBEsol": 0.44, "LDA": 0.44, "HSE06": 0.47, "methods_agree_on_the_sign": "yes"}, "the wurtzite phase's last filled and first empty levels, in eV": {"HSE06": [-0.3, 0.18]}}, "phases": {"wurtzite": {"search": "PET-MAD relaxed 51 starts, of which 51 kept this phase, and r²SCAN+rVV10 refined 2.", "r²SCAN+rVV10": {"a_A": 3.252, "c_A": 5.129, "c_over_a": 1.577, "mean_u": 0.386, "least_and_most_buckling_of_a_column_A": [0.43, 0.66], "volume_per_cation_site_A3": 23.48, "by_element": {"Ga": {"coordination": 4.0, "bond_A": 1.954, "bader_charge_e": 1.64}, "Al": {"coordination": 4.0, "bond_A": 1.904, "bader_charge_e": 2.5}, "Sc": {"coordination": 4.0, "bond_A": 2.074, "bader_charge_e": 1.89}, "N": {"coordination": 3.9, "bond_A": 1.962, "bader_charge_e": -1.92}}}, "r²SCAN": {"a_A": 3.257, "c_A": 5.142}, "PBEsol": {"a_A": 3.254, "c_A": 5.132}, "LDA": {"a_A": 3.226, "c_A": 5.084}, "gap_eV": {"r²SCAN+rVV10": 3.32, "r²SCAN": 3.34, "PBEsol": 2.82, "LDA": 3.03, "HSE06": 4.13}}, "layered hexagonal (held flat)": {"r²SCAN+rVV10": {"a_A": 3.409, "c_A": 4.453, "c_over_a": 1.306, "mean_u": 0.5, "least_and_most_buckling_of_a_column_A": [0.0, 0.0], "volume_per_cation_site_A3": 22.41, "by_element": {"Ga": {"coordination": 4.1, "bond_A": 1.996, "bader_charge_e": 1.68}, "Al": {"coordination": 4.3, "bond_A": 1.96, "bader_charge_e": 2.51}, "Sc": {"coordination": 4.7, "bond_A": 2.118, "bader_charge_e": 1.89}, "N": {"coordination": 4.3, "bond_A": 2.012, "bader_charge_e": -1.94}}}, "r²SCAN": {"a_A": 3.413, "c_A": 4.47}, "PBEsol": {"a_A": 3.414, "c_A": 4.449}, "LDA": {"a_A": 3.386, "c_A": 4.404}, "gap_eV": {"r²SCAN+rVV10": 2.39, "r²SCAN": 2.39, "PBEsol": 1.92, "LDA": 2.12, "HSE06": 3.15}, "last_filled_and_first_empty_levels'_shifts_from_the_wurtzite_phase_eV": {"HSE06": [0.98, 0.0]}}, "rock salt": {"search": "PET-MAD relaxed 51 starts, of which 51 kept this phase, and r²SCAN+rVV10 refined 2.", "r²SCAN+rVV10": {"a_A": 4.251, "volume_per_cation_site_A3": 19.21, "by_element": {"Ga": {"coordination": 5.9, "bond_A": 2.114, "bader_charge_e": 1.73}, "Sc": {"coordination": 5.9, "bond_A": 2.179, "bader_charge_e": 1.91}, "Al": {"coordination": 5.9, "bond_A": 2.075, "bader_charge_e": 2.52}, "N": {"coordination": 5.9, "bond_A": 2.117, "bader_charge_e": -1.97}}}, "r²SCAN": {"a_A": 4.259}, "PBEsol": {"a_A": 4.253}, "LDA": {"a_A": 4.216}, "gap_eV": {"r²SCAN+rVV10": 2.42, "r²SCAN": 2.39, "PBEsol": 1.84, "LDA": 1.91, "HSE06": 3.19}, "last_filled_and_first_empty_levels'_shifts_from_the_wurtzite_phase_eV": {"HSE06": [0.66, -0.28]}}, "zinc blende": {"search": "PET-MAD relaxed 51 starts, of which 51 kept this phase, and r²SCAN+rVV10 refined 2.", "r²SCAN+rVV10": {"a_A": 4.552, "volume_per_cation_site_A3": 23.57, "by_element": {"Ga": {"coordination": 4.0, "bond_A": 1.959, "bader_charge_e": 1.62}, "Sc": {"coordination": 4.0, "bond_A": 2.069, "bader_charge_e": 1.88}, "Al": {"coordination": 4.0, "bond_A": 1.903, "bader_charge_e": 2.49}, "N": {"coordination": 3.9, "bond_A": 1.963, "bader_charge_e": -1.9}}}, "r²SCAN": {"a_A": 4.56}, "PBEsol": {"a_A": 4.554}, "LDA": {"a_A": 4.514}, "gap_eV": {"r²SCAN+rVV10": 3.2, "r²SCAN": 3.21, "PBEsol": 2.72, "LDA": 2.89, "HSE06": 4.01}, "last_filled_and_first_empty_levels'_shifts_from_the_wurtzite_phase_eV": {"HSE06": [-0.11, -0.23]}}}, "r²SCAN+rVV10_structure_of_the_wurtzite_phase": {"cell_A": [[9.755, 0.0, 0.0], [0.0, 11.264, 0.0], [0.0, 0.0, 10.257]], "fractional_positions": {"Ga": "0.9980 0.0048 0.0018; 0.9992 0.1642 0.2517; 0.1608 0.4136 0.2492; 0.9934 0.0010 0.5020; 0.9950 0.1707 0.7520; 0.9990 0.4982 0.9990; 0.1572 0.9170 0.2551; 0.9952 0.4989 0.5042; 0.1570 0.7509 0.5046; 0.9907 0.6636 0.7483; 0.1604 0.9199 0.7489; 0.3293 0.1743 0.2605; 0.5051 0.4105 0.2561; 0.3328 0.4951 0.0035; 0.5027 0.7474 0.9961; 0.5078 0.9199 0.2563; 0.5104 0.7507 0.5053; 0.5052 0.9152 0.7463; 0.8342 0.2497 0.9983; 0.6699 0.1605 0.2575; 0.8331 0.2494 0.5049; 0.8364 0.7486 0.0029; 0.6756 0.5019 0.5064; 0.8376 0.9149 0.7483", "Al": "0.1629 0.2521 0.9998; 0.1561 0.2533 0.5024; 0.1587 0.4156 0.7513; 0.0007 0.6704 0.2540; 0.5083 0.2473 0.5018; 0.6743 0.9975 0.5037; 0.6735 0.1656 0.7463; 0.8362 0.4176 0.7536; 0.6665 0.5021 0.9962; 0.8371 0.9170 0.2555; 0.8341 0.7508 0.5013; 0.6771 0.6697 0.7529", "Sc": "0.1573 0.7503 0.9939; 0.3307 0.0027 0.0070; 0.5025 0.2540 0.9997; 0.3335 0.9977 0.4835; 0.3284 0.1665 0.7370; 0.5056 0.4178 0.7399; 0.3314 0.6704 0.2466; 0.3285 0.4937 0.4887; 0.3332 0.6667 0.7420; 0.6729 0.9968 0.9950; 0.8352 0.4142 0.2445; 0.6693 0.6692 0.2443", "N": "0.9949 0.0003 0.1936; 0.1628 0.2486 0.1869; 0.0001 0.1666 0.4427; 0.1487 0.4086 0.4375; 0.9974 0.0057 0.6912; 0.1504 0.2589 0.6857; 0.0019 0.1710 0.9432; 0.1641 0.4130 0.9397; 0.0085 0.5117 0.1890; 0.1544 0.7548 0.1961; 0.9934 0.6654 0.4412; 0.1504 0.9126 0.4433; 0.9980 0.4965 0.6959; 0.1517 0.7540 0.6965; 0.9871 0.6578 0.9360; 0.1582 0.9252 0.9384; 0.3318 0.0034 0.2183; 0.5021 0.2439 0.2041; 0.3302 0.1851 0.4554; 0.5160 0.4092 0.4505; 0.3331 0.9877 0.6880; 0.5149 0.2413 0.6863; 0.3221 0.1755 0.9407; 0.5041 0.4279 0.9412; 0.3346 0.4874 0.2007; 0.5002 0.7624 0.1856; 0.3337 0.6768 0.4541; 0.5193 0.9138 0.4456; 0.3181 0.4905 0.6891; 0.5186 0.7491 0.6947; 0.3368 0.6606 0.9494; 0.4981 0.9097 0.9357; 0.6751 0.9966 0.1988; 0.8325 0.2386 0.1887; 0.6676 0.1601 0.4483; 0.8330 0.4143 0.4463; 0.6729 0.0028 0.6909; 0.8298 0.2549 0.6957; 0.6751 0.1693 0.9297; 0.8293 0.4173 0.9425; 0.6585 0.4956 0.1805; 0.8472 0.7580 0.1939; 0.6745 0.6664 0.4464; 0.8313 0.9134 0.4421; 0.6851 0.5097 0.6972; 0.8318 0.7512 0.6863; 0.6713 0.6649 0.9421; 0.8463 0.9096 0.9372"}}, "run_times": ["one phase's search with PET-MAD, and its r²SCAN+rVV10 relaxations in our DFT code, 6 runs (96 atoms): 82 to 190 s each on 8 vCPUs (AMD EPYC).", "one route's r²SCAN+rVV10 relaxations and elastic bands in our DFT code, with starts and steps from PET-MAD (96 atoms): 685 s on 8 vCPUs (AMD EPYC).", "r²SCAN+rVV10 single points in our DFT code, with a search for lower electronic states and Bader charges (96 atoms): 1,925 s on 8 vCPUs (Intel Xeon).", "the phases, bands and saddle relaxed again in r²SCAN, in our DFT code, with steps from PET-MAD (96 atoms): 1,227 s on 8 vCPUs (Intel Xeon).", "r²SCAN single points in our DFT code, with a search for lower electronic states (96 atoms): 337 s on 8 vCPUs (AMD EPYC).", "the phases, bands and saddle relaxed again in PBEsol, in our DFT code, with steps from PET-MAD (96 atoms): 508 s on 8 vCPUs (Intel Xeon).", "PBEsol single points in our DFT code, with a search for lower electronic states (96 atoms): 135 s on 8 vCPUs (Intel Xeon).", "the phases, bands and saddle relaxed again in LDA, in our DFT code, with steps from PET-MAD (96 atoms): 490 s on 8 vCPUs (Intel Xeon).", "LDA single points in our DFT code, with a search for lower electronic states (96 atoms): 141 s on 8 vCPUs (Intel Xeon).", "HSE06 single points in our DFT code, with a search for lower electronic states (96 atoms): 3,115 s on 16 vCPUs (Intel Xeon)."]}